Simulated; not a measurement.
{"formula": "MnAl2Te4", "space_group": "I-4", "property": "Bader charges", "method": {"name": "r²SCAN+rVV10, with Bader's analysis of the density", "program": "our DFT code", "known_error": "In our tests on over 100 crystals, our DFT code's and VASP's mean charges of an element differed by 0.01 e in the median, and by about 0.3 e at most, in perchlorates, where our DFT code's match a calculation with all the electrons."}, "notes": ["A Bader charge is not an oxidation state: in a salt it's usually smaller, and in an alloy it also counts how the atoms share the space.", "Our own script averages the atoms' charges, and gives any maximum of the density on a bond between two like atoms of a non-metal or metalloid to those atoms.", "The values leave out spin–orbit coupling.", "The remaining notes are on the crystal's structure and ground state.", "Without a U, the gap in r²SCAN+rVV10 of a compound with moments on an open d shell can be several times too narrow.", "With spin–orbit coupling a gap in r²SCAN+rVV10 is usually too narrow, so it needn't be nearer the real one than the gap without.", "r²SCAN+rVV10 can choose the wrong magnetic order, or give one to a crystal that really has none."], "structure": {"cell": {"a": 6.11, "c": 11.792}, "sites": [["Mn", "2a", 0, 0, 0], ["Al", "2b", 0, 0, 0.5], ["Al", "2c", 0, 0.5, 0.25], ["Te", "8g", 0.2322, 0.2529, 0.6342]], "relaxed_in": "r²SCAN+rVV10", "starting_structure": "a calculated one from the Alexandria database"}, "values": {"mean_charges_e": {"Mn": 0.97, "Al": 1.99, "Te": -1.23}, "mean_basin_volumes_Å3": {"Mn": 17.2, "Al": 8.6, "Te": 46.4}}, "ground_state": {"method": "r²SCAN+rVV10", "program": "our DFT code", "energy_above_hull_meV_per_atom": 0, "magnetic_order": "antiferromagnetic"}, "run_times": {"this_property": ["Our DFT code, r²SCAN+rVV10 single point with Bader charges (14 atoms, 108 k-points, spin-polarised): 66 s on 16 vCPUs (AMD EPYC)."]}}